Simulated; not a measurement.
{"formula": "Ag2Ir2O7", "space_group": "Fd-3m", "property": "band gap", "method": {"name": "HSE06, without phonons or spin–orbit coupling", "program": "dft", "known_error": "In our tests HSE06 left no gap in two magnets that are measured to have one of about 1 eV or more."}, "notes": ["The calculation keeps the crystal's symmetry, so it could miss a gap that needs orbitals or charges to order, or atoms to pair.", "Spin–orbit coupling, which is left out, can open a gap in a partly filled 4d or 5d shell.", "An atomic sphere holds only a third to three quarters of a 4d or 5d ion's spin.", "The remaining notes are on the crystal's structure and ground state.", "Without a U, r²SCAN can turn an insulating oxide or halide with moments into a metal.", "r²SCAN can give a metal moments that are too large, or that the real one lacks, and can choose the wrong order."], "caution": "The crystal's structure or ground state is in some doubt; see the notes after the results.", "values": {"band_gap_eV": 0.0, "sizes_of_the_largest_moments_within_atomic_spheres_μB": {"Ir": 0.73, "O": 0.52, "Ag": 0.35}}, "structure": {"origin_choice": 2, "cell": {"a": 10.075}, "sites": [["Ag", "16c", 0, 0, 0], ["Ir", "16d", 0.5, 0.5, 0.5], ["O", "8a", 0.125, 0.125, 0.125], ["O", "48f", 0.4271, 0.125, 0.125]], "relaxed_in": "r²SCAN", "starting_structure": "a calculated one from the Alexandria database"}, "ground_state": {"method": "r²SCAN", "program": "dft", "energy_above_hull_meV_per_atom": 0, "band_gap_eV": 0.0, "band_gap_with_spin_orbit_eV": 0.0, "magnetic_order": "ferromagnetic", "kind_of_order_is_decided_in_this_method": false}, "notes_on_the_results": {"notes": ["It isn't counted as a half-metal in HSE06: the majority spin has a gap of 0.33 eV, but the Fermi level lies at or beyond its upper edge.", "HSE06's run for the gap ends with other moments than the ground state's: the net moment per formula unit goes from 0.81 to 2.02 μB, the moment on one Ir goes from 0.13 to 0.73 μB and some moments are opposed to the others.", "The remaining notes are on the crystal's structure and ground state.", "The magnetic order is undecided, since the lowest states are too close to rank with confidence.", "Spin–orbit coupling takes the ground state's largest spin moment from 0.37 to 0.07 μB."]}, "run_times": {"this_property": ["HSE06 single point with band energies (22 atoms, 4×4×4 k-mesh, bands at 8 k-points, spin-polarised): 2.7 min on 16 vCPUs (AMD EPYC).", "PBEsol+U single point (22 atoms, 2×2×2 k-mesh, spin-polarised): 7 s on 4 vCPUs (AMD EPYC).", "HSE06 single point (22 atoms, 4×4×4 k-mesh, spin-polarised): 3.5 min on 16 vCPUs (AMD EPYC).", "Together these used 1.7 vCPU-hours."]}}